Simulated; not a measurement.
{"formula": "Sc3Ir", "space_group": "Immm", "property": "optical response and colour of a metal", "method": {"name": "r²SCAN", "program": "dft", "known_error": "In our tests on 21 metals, its reflectance near 633 nm missed the measured one by 4 percentage points in the median, but by 19 to 28 in copper, TiN and AuAl₂, and in an earlier test by 38 in VN."}, "notes": ["The spectrum is that of independent particles, without local fields or spin–orbit coupling. The free electrons' damping isn't calculated, but taken as 0.1 eV. The transitions between bands are smeared by 0.1 eV, and their lifetimes, which would smooth peaks and dips, are left out.", "A reflectance is a flat surface's at normal incidence, and the colour is that of its mirror reflection in daylight. They and ε are means over polarisations. The film is free-standing and has that mean ε, and the sunlight is AM1.5G. The sphere is far smaller than the wavelength, and a value for a range is a mean over photon energy.", "The lowest plasmon is taken as the first energy at which ε₁ rises through zero with an ε₂ under 2, or under 5 if that zero is sharp. The strongest peak of energy loss can lie far higher. Over 8 eV ε₁ often grazes zero, so the plasmon can be many eV wide, and another zero could have counted. Its energy hasn't been tested against measurement."], "caution": "The crystal's structure or ground state is in some doubt; see the notes after the results.", "structure": {"cell": {"a": 3.391, "b": 4.816, "c": 9.954}, "sites": [["Sc", "2a", 0, 0, 0], ["Sc", "4j", 0.5, 0, 0.2942], ["Ir", "2c", 0.5, 0.5, 0]], "relaxed_in": "r²SCAN", "starting_structure": "a calculated one from the Alexandria database"}, "values": {"unscreened_plasma_energy_of_free_electrons_eV": 4.2, "least_unscreened_plasma_energy_over_polarisations_eV": 3.81, "polarisation_of_plasmon_and_onset": "along a", "lowest_plasmon_eV": 13.38, "interband_onset_eV": null, "reflectance_percent": {"450 nm": 43, "550 nm": 49, "633 nm": 51, "650 nm": 51}, "permittivity_at_633_nm": {"ε1": 0.84, "ε2": 17}, "interband_ε2": {"0.5 eV": 43, "0.75 eV": 29, "1 eV": 21, "1.25 eV": 18, "1.5 eV": 17, "2 eV": 16, "3 eV": 11, "5 eV": 9.1}, "colour_CIELAB": {"L*": 75, "a*": -1, "b*": 6, "C*": 6}, "sunlight_absorbed_by_an_opaque_piece_percent": 46, "daylight_through_a_10_nm_film_percent": 29, "width_of_hyperbolic_range_eV": 0.0, "absorption_of_a_small_sphere_in_water_um2_per_um3": {"400 to 700 nm": 18, "700 to 1350 nm": 6.8}, "mean_interband_ε2_from_800_to_2500_nm": 24}, "ground_state": {"method": "r²SCAN", "program": "dft", "energy_above_hull_meV_per_atom": 94, "magnetic_order": "none"}, "notes_on_the_results": {"notes": ["The free electrons' plasma energy is 4.20 eV (4.8 along a, 3.9 along b and 3.8 along c). The plasmon is given for light polarised along a, where the crystal conducts best. That polarisation's ε₁ first rises through zero at 2.07 eV, but with an ε₂ of 11 that is too damped to count as a plasmon. The lowest zero that is sharp, or has little loss, is the plasmon at 13.38 eV.", "Up to 8 eV, the mean ε₂ of the transitions between bands has a local peak of 14 at 3.9 eV. For light polarised along a, the ε₂ of the transitions between bands is already over 1 at 0.3 eV, the lowest energy that is looked at, so no onset is given. A clear window, in which it stays under 1 just above the plasmon, is looked for only where the plasmon lies under 5 eV.", "At 633 nm, by axis, ε is −1.4 + 12i along a, −1.4 + 16i along b and 5.3 + 23i along c. Depending on the polarisation, it reflects 48% along a, 52% along b and 53% along c, a contrast of 5 points.", "The absorption of a small sphere of it in water has no strong, clear peak between 0.5 and 5 eV, but rises to 58 μm² per μm³ by 5 eV. The sphere's plasmon needs ε₁ near −3.5 and a small ε₂.", "From 0.77 eV to 2.74 eV, ε₁ is negative for one polarisation and positive for another, and that is the widest of several such stretches. But to count as hyperbolic it has to be larger in size than ε₂ in both, and no such range is 0.05 eV wide. Within that stretch it comes nearest at 1.51 eV, where ε is −5.5 + 10i along a, −0.94 + 23i along b and 9.2 + 18i along c.", "The remaining notes are on the crystal's structure and ground state.", "Another structure of this formula, one built by analogy with a form of Lu₃Ir, in space group Pnma, lies 58 meV per atom below the crystal."]}, "run_times": {"this_property": ["r²SCAN single point with independent-particle optics (4 atoms, 960 k-points, 480-point k-mesh for the optics, 71 bands, k·p interpolation between the k-points): 45 s on 4 vCPUs (Intel Xeon)."]}}